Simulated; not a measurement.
{"formula": "V12GaSn3", "space_group": "Pmmm", "property": "Mössbauer parameters", "of": {"nucleus": "119Sn"}, "method": {"name": "r²SCAN", "program": "dft", "known_error": "In our tests its isomer shifts missed 27 measured ones by 0.12 mm/s on average, and its splittings were typically a quarter off, and too large for tin(II)."}, "notes": ["The parameters are for atoms at rest. Velocities are for the γ ray of 23.87 keV. The splitting has the sign of eQVzz, for the excited level's tabulated quadrupole moment Q of −132 mb (Stone, IAEA, INDC(NDS)-0833, 2021). A site's number counts its element's sites in the structure's order.", "The hyperfine field rests on the calculated magnetic order, leaves out its orbital and dipolar parts, and isn't given as a value. At Sb in Pd₂MnSb it was 15% too large (Phys. Rev. C 13, OSTI 7362589).", "The isomer shift is against CaSnO₃ or SnO₂, from the density at the nucleus by a straight line that is fitted to the measured shifts of 27 sites. How well it ranks similar crystals hasn't been tested.", "Spin–orbit coupling is left out, which can move the gradients at and beside Sn. In our tests it moved some heavy elements' by next to nothing, and Bi's in Bi₂Se₃ by over half.", "The gradients are those of the magnetic state, whose order, uneven filling of the orbitals or slight distortion can give a site a gradient or an asymmetry that the structure's symmetry forbids.", "The remaining notes are on the crystal's structure and ground state.", "r²SCAN can give a metal moments that are too large, or that the real one lacks, and can choose the wrong order."], "caution": "The crystal's structure or ground state is in some doubt; see the notes after the results.", "values": {"sites": {"Sn1": {"isomer_shift_mm_per_s": 1.45, "quadrupole_splitting_mm_per_s": -0.31, "Vzz_1e21_V_per_m2": 3.72, "asymmetry": 0.12, "Vzz_axis": "at 80° to its shortest bond (to V)", "contact_hyperfine_field_T": null}, "Sn2": {"isomer_shift_mm_per_s": 1.45, "quadrupole_splitting_mm_per_s": -0.12, "Vzz_1e21_V_per_m2": 1.39, "asymmetry": 0.58, "Vzz_axis": "at 74° to its shortest bond (to V)", "contact_hyperfine_field_T": null}}, "mean_isomer_shift_mm_per_s": 1.45}, "structure": {"cell": {"a": 4.96, "b": 4.957, "c": 9.965}, "sites": [["V", "2i", 0.2591, 0, 0], ["V", "2j", 0.2482, 0, 0.5], ["V", "2r", 0, 0.5, 0.1207], ["V", "2r", 0, 0.5, 0.3739], ["V", "4v", 0.5, 0.2537, 0.242], ["Ga", "1f", 0.5, 0.5, 0], ["Sn", "1h", 0.5, 0.5, 0.5], ["Sn", "2q", 0, 0, 0.2489]], "relaxed_in": "r²SCAN", "starting_structure": "a calculated one from the Alexandria database"}, "ground_state": {"method": "r²SCAN", "program": "dft", "energy_above_hull_meV_per_atom": 20, "magnetic_order": "antiferromagnetic"}, "notes_on_the_results": {"notes": ["At Sn1 the calculation gives a contact hyperfine field of zero.", "At Sn2 the calculation gives a contact hyperfine field of size 0.6 T.", "By Löwdin's projections, Sn1's valence shell holds 1.35 s and 3.44 p electrons, of which the p orbital along the axis of Vzz holds 1.14 electrons, and the two across it 1.15 each on average; Sn2's valence shell holds 1.34 s and 3.44 p electrons, of which the p orbital along the axis of Vzz holds 1.15 electrons, and the two across it 1.15 each on average. These counts move charge from anions to cations, so they compare only between sites with like neighbours, and to about 0.03 electron. In our tests an imbalance of under 0.2 electron followed the gradient poorly. In a few test crystals an s electron was worth about +3.6 mm/s of shift, and a p electron −0.4.", "The remaining notes are on the crystal's structure and ground state.", "In its magnetic order, a distortion shifts atoms by up to 0.06 Å, which is averaged out in the structure that is given."]}, "run_times": {"this_property": ["r²SCAN single point with electric field gradients, 2 runs (16 atoms, spin-polarised): 4.1 min (360 k-points) and 7.7 min (800 k-points) on 16 vCPUs (AMD EPYC).", "r²SCAN single point (16 atoms, 360 k-points, spin-polarised): 4.9 min on 16 vCPUs (AMD EPYC).", "Together these used 4.4 vCPU-hours."]}}